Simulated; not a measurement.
{"formula": "Y3Ni2Au", "space_group": "P4/mmm", "property": "electric field gradients and quadrupole couplings", "method": {"name": "r²SCAN", "program": "our DFT code", "known_error": "These runs use's own PAW data, which differ from the ground state's."}, "notes": ["The gradients are for atoms at rest. Vzz is the tensor's principal value of largest size. A coupling is the size of eQVzz/h, for the isotope's tabulated quadrupole moment Q (Stone, IAEA, INDC(NDS)-0833, 2021). A site's number counts its element's sites in the structure's order.", "Spin–orbit coupling is left out, which can move the gradients at and beside Au. In our tests it moved some heavy elements' by next to nothing, and Bi's in Bi₂Se₃ by over half."], "caution": "Some of these results are doubtful; see the notes after them.", "values": {"sites": {"Y1": {"Vzz_1e21_V_per_m2": 1.58, "asymmetry": 0.0}, "Y2": {"Vzz_1e21_V_per_m2": -0.52, "asymmetry": 0.0}, "Ni": {"Vzz_1e21_V_per_m2": 0.04}, "Au": {"Vzz_1e21_V_per_m2": -4.75, "asymmetry": 0.0, "Vzz_axis": "along c", "isotope": "197Au", "quadrupole_coupling_size_MHz": 62.8, "highest_NQR_line_MHz": 31.4}}}, "structure": {"cell": {"a": 3.427, "c": 10.449}, "sites": [["Y", "1a", 0, 0, 0], ["Y", "2g", 0, 0, 0.3181], ["Ni", "2h", 0.5, 0.5, 0.1598], ["Au", "1d", 0.5, 0.5, 0.5]], "relaxed_in": "r²SCAN", "starting_structure": "a calculated one from the Alexandria database"}, "ground_state": {"method": "r²SCAN", "program": "our DFT code", "energy_above_hull_meV_per_atom": 65, "magnetic_order": "none"}, "notes_on_the_results": {"notes": ["By Löwdin's projections in our DFT code, Au's d orbitals hold 9.60 electrons, and dxy + dx²−y² − (dxz + dyz)/2 − dz² is +0.01, with z along the axis of Vzz. These counts move charge from anions to cations, so they compare only between sites with like neighbours, and to about 0.03 electron. A positive imbalance makes Vzz more positive, but uneven p orbitals, which aren't counted, often outweigh it.", "The gradient at Au is less sure than the known error says. Those of linear gold(I) were 11 to 38% too small, and those of square-planar gold(III) up to 1.9 mm/s off, most of all where the measured one is near zero.", "The gradient at Ni is less sure than the known error says. In our repeats of gradients over 0.3 × 10²¹ V/m² that passed our other checks, our DFT code's and VASP's sizes differed by over a quarter at 17 of 48 sites of Ni, against 4% of the sites of most other elements.", "At Y1, Y2 and Ni, a coarser mesh of k-points may change the gradient by up to a quarter, or by 0.04 × 10²¹ V/m² where it is small.", "At Ni the asymmetry comes out as 0.00, and 61Ni's coupling and highest NQR line as 0.149 and 0.074 MHz. Only Vzz is given as a value, and it shows only that the gradient is near zero, since in a metal so small a one may be mostly the k-mesh's noise."]}, "run_times": {"this_property": ["Our DFT code, r²SCAN single point with electric field gradients (6 atoms, 3,240 k-points): 82 s on 4 vCPUs (Intel Xeon).", "Our DFT code, r²SCAN single point with electric field gradients on a coarser k-mesh as a check (6 atoms, 1,536 k-points): 24 s on 4 vCPUs (Intel Xeon).", "Our DFT code, r²SCAN single point (6 atoms, 726 k-points): 16 s on 4 vCPUs (AMD EPYC).", "Together these used 8.1 vCPU-minutes."]}}